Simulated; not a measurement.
{"formula": "CeRhSe3", "space_group": "Pnma", "property": "effective masses", "method": {"name": "r²SCAN without spin–orbit coupling or phonons, as the bare bands' conductivity masses, averaged over each edge's carriers at 300 K", "program": "The DFT code and BoltzTraP2 26.3.1", "known_error": "We have no test on magnets or on f bands, whose masses depend strongly on the functional."}, "notes": ["A carrier's mass is the harmonic mean over directions.", "The distance to the next band is the least at one k-point, among the states within 0.1 eV of the edge.", "The masses are averaged over magnetic domains.", "The moments are held in their order, which a real crystal may have lost at 300 K. Another order, even of nearly the same energy, can halve or double a heavy mass.", "The remaining notes are on the crystal's structure and ground state.", "r²SCAN leaves the 4f electron of trivalent Ce at the Fermi level, which can make an insulator a metal. A partly filled 4f shell has several states in r²SCAN, and a calculation can end in one that is up to 0.1 eV per atom above the lowest.", "Beside the open 4f shell of trivalent Ce, Eu or Yb, the gap in r²SCAN usually opens at the 4f levels, and was 4 to 8 times too narrow in our tests on five oxides.", "r²SCAN can choose the wrong magnetic order, or give one to a crystal that really has none."], "caution": "Some of these results are doubtful; see the notes after them.", "values": {"electron_mass_mₑ": 0.96, "electron_masses_by_direction_mₑ": {"along b": 0.67, "along c": 0.89, "along a": 2.0}, "electron_density_of_states_mass_mₑ": 2.8, "effective_density_of_conduction_states_at_300_K_per_cm3": 1.2e+20, "distance_to_the_next_conduction_band_of_its_spin_eV": 0.0, "hole_mass_mₑ": 0.75, "hole_masses_by_direction_mₑ": {"along b": 0.42, "along a": 1.1, "along c": 1.3}, "hole_density_of_states_mass_mₑ": 0.82, "effective_density_of_valence_states_at_300_K_per_cm3": 1.8e+19, "distance_to_the_next_valence_band_of_its_spin_eV": 0.09}, "structure": {"cell": {"a": 8.149, "b": 3.975, "c": 13.523}, "sites": [["Ce", "4c", 0.1045, 0.25, 0.1714], ["Rh", "4c", 0.3282, 0.25, 0.9512], ["Se", "4c", 0.0002, 0.25, 0.3983], ["Se", "4c", 0.1796, 0.25, 0.7875], ["Se", "4c", 0.3462, 0.25, 0.5016]], "relaxed_in": "r²SCAN", "starting_structure": "a guess, made by putting other elements into another crystal's structure, and relaxing or resizing it with learned potentials"}, "ground_state": {"method": "r²SCAN", "program": "dft", "energy_above_hull_meV_per_atom": 0, "magnetic_order": "antiferromagnetic", "kind_of_order_is_decided_in_this_method": false}, "notes_on_the_results": {"notes": ["HSE06 puts a band edge in another valley, so the masses may differ from these.", "The gap of these bands, 0.39 eV, is well under HSE06's, 0.74, so their edges may be other states than the real ones, or have other shapes.", "The conduction band may be cerium's 4f, which r²SCAN misplaces.", "The magnetic cell is twice as large as the crystal's primitive cell. That folds the bands, so the next band can be the same one, brought from another wavevector.", "The remaining notes are on the crystal's structure and ground state.", "The magnetic order is undecided, since the states that were compared may fill their orbitals differently."]}, "run_times": {"this_property": ["r²SCAN single point with band energies, with its SCF unconverged, 11 runs (40 atoms, 48 k-points, spin-polarised): from 8.8 min (bands at 160 k-points) to 30 min (bands at 120 k-points) on 16 vCPUs, summing to 3.4 h.", "r²SCAN single point with band energies, 11 runs (40 atoms, 48 k-points, spin-polarised): from 16 min (bands at 160 k-points) to 51 min (bands at 129 k-points) on 16 vCPUs, summing to 5.5 h.", "BoltzTraP2, band interpolation and Boltzmann transport (40 atoms, 44 bands, 697 irreducible k-points): 40 s on 4 vCPUs (AMD EPYC).", "Together these used 142 vCPU-hours."]}}